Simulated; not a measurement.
{"material": "amorphous SiO₂/largely crystalline HfO₂ with an oxide layer of 50% Ce and 50% Mg", "family": "dipole layers between amorphous silica and largely crystalline hafnia", "design": {"dopant": "Ce", "codopant": "Mg", "share": 50}, "added_cations_1e14_per_cm2": {"Ce": 3.63, "Mg": 3.63}, "method": "Learned potentials made this structure. NEP89 quenched the two films, and PET-MAD relaxed them, and then, with every mass set to 25 u, melted the middle of the stack at 5000 K, held it at 3200 K for 4.5 ps, cooled it to 1400 K in 9 ps and then to 100 K, and relaxed it. r²SCAN at 500 eV (PAW, Γ point, dipole correction) then relaxed it for up to 12 steps, towards 0.12 eV/Å. Atoms tagged 0 stayed where the potentials put them, and those tagged 2 moved as one body. The undoped stacks' and crystalline oxides' values were calculated beforehand in the DFT code, with the same PAW files. A threshold shift is the vacuum step of a blank, which is the same stack with a layer of HfO₂, less this stack's.", "check_against_measurements": "This method missed its check: for six elements, differences between mean shifts were 0.32 V off, where 0.25 was allowed and predicting no change gives 0.44. That supports a large change's direction, and not its size. The other quantities are unchecked. No measured shift was compared for Ce.", "limits": "There is no silicon channel, gate metal or fixed charge, and the layer was put at the interface by hand. The potentials have no explicit long-range electrostatics. PET-MAD's energies favour large dipoles more than r²SCAN's do, so it probably exaggerates differences between layers. The slab's free faces can set its gap. The melt's height is fixed by an assumed volume for each oxide, which the added thickness mostly repeats.", "note": "This is one small glass. Its step scatters from glass to glass by 0.6 to 1.2 V, depending on the layer, so only the mean of many is a prediction. A state's shares are as the DFT code divides it among the atoms, and another division would give other shares.", "zero_of_the_shifts": "The blank only adds HfO₂ to HfO₂, which should shift nothing, yet its vacuum step lies 0.26 ± 0.05 V from that of the stack with no layer, for an unknown cause. So the zero of these shifts is unsure by about that much, and those from the blank were mostly more negative than the measured ones.", "threshold_shift_of_all_cells_V": {"mean": -0.422, "standard_error": 0.064, "cells": 125, "mean_from_the_stack_with_no_layer": -0.147}, "r2SCAN": {"vacuum_step_hafnia_less_silica_eV": -1.738, "slab_gap_eV": 0.635, "highest_filled_state_shares": {"O": 0.94, "Si": 0.04, "Hf": 0.0, "Mg": 0.01, "Ce": 0.01}, "lowest_empty_state_shares": {"O": 0.04, "Si": 0.0, "Hf": 0.0, "Mg": 0.0, "Ce": 0.96}, "threshold_shift_V": 0.315, "largest_force_left_eV_per_angstrom": 0.243, "dopants": {"Ce": {"effective_coordination_number": 5.34, "oxygen_bond_angstrom": 2.256, "share_of_its_oxygens_on_Si": 0.6, "share_of_its_oxygens_on_Hf": 0.6}, "Mg": {"effective_coordination_number": 4.0, "oxygen_bond_angstrom": 2.027, "share_of_its_oxygens_on_Si": 0.6, "share_of_its_oxygens_on_Hf": 0.4}}, "Si_O_Si_bridges": 39, "oxygens_on_one_Si": 18, "O_O_bonds": 0}, "structure_from_the_learned_potentials": {"cell_angstrom": [10.5, 10.5, 29.0], "elements": "O O Si O O O O O O Si Si O Si Si Si O O O Si O O O Si O O O Si Si O O Si O O O Si O Si O O Si O O O O O Si O Si O Si Si O O Si Si Si O O O O O Si O O O O Si Si O O O O Hf Hf O Hf O O Hf O Hf O O Hf Hf O Hf O Hf O O O O O O Hf O O O O O Hf O Hf O O Hf Hf O O Hf O O O O O O O O O Hf O O O O Hf O O Hf Hf Hf O O Hf O Hf Hf O O O O O Hf O O O Mg Ce O O O O O O O Mg O Ce Ce Ce Mg O Mg O", "tags": "10000100011111010100010000011110100100011101110110011100100100010010101011121212111122212122221111112211112121212221212212112212111122222222112211111111111111111111", "positions_angstrom": [[5.41, 3.907, 10.297], [2.27, 1.735, 8.522], [4.449, 5.534, 6.324], [8.019, 7.15, 5.332], [8.524, 3.012, 6.556], [1.03, 4.629, 10.462], [5.318, 6.712, 5.583], [0.569, 9.319, 8.772], [6.514, 10.289, 7.822], [2.865, 0.853, 9.739], [1.056, 7.592, 12.517], [5.834, 8.656, 9.864], [8.721, 4.258, 12.889], [2.716, 10.182, 12.31], [6.81, 8.898, 8.639], [8.542, 9.095, 14.708], [5.598, 1.404, 5.959], [8.349, 9.012, 9.298], [6.651, 0.181, 6.224], [6.735, 7.722, 7.529], [9.37, 0.597, 7.975], [5.295, 2.591, 12.591], [8.494, 4.187, 7.669], [1.124, 5.967, 8.447], [9.398, 8.479, 7.023], [2.342, 7.92, 7.301], [1.857, 1.486, 6.934], [9.898, 4.488, 10.135], [4.072, 1.646, 10.378], [9.981, 7.5, 12.839], [6.46, 2.211, 13.665], [7.057, 4.287, 8.369], [3.302, 6.361, 10.023], [2.818, 5.676, 6.23], [5.484, 4.293, 8.714], [3.076, 0.688, 13.58], [4.62, 2.615, 6.457], [8.17, 0.663, 5.787], [8.886, 5.684, 7.253], [7.237, 9.544, 13.861], [1.862, 6.543, 13.522], [7.992, 5.73, 12.754], [1.88, 10.378, 6.702], [9.416, 3.738, 11.529], [9.581, 4.532, 14.297], [1.754, 6.015, 9.983], [4.791, 5.529, 7.92], [2.65, 1.728, 14.777], [1.638, 9.076, 12.803], [1.972, 9.331, 7.936], [1.638, 6.504, 6.981], [9.161, 5.904, 10.092], [7.792, 3.028, 13.345], [3.038, 6.708, 14.649], [9.27, 1.555, 6.652], [6.573, 7.714, 5.91], [1.168, 7.248, 10.943], [0.367, 1.914, 6.375], [4.869, 4.063, 5.724], [6.548, 1.275, 10.757], [4.868, 2.918, 8.058], [9.285, 6.987, 6.37], [3.149, 9.836, 8.927], [3.075, 8.261, 15.081], [9.59, 3.572, 8.697], [6.321, 9.27, 5.437], [5.424, 2.375, 10.944], [9.541, 9.507, 8.279], [1.984, 0.446, 11.044], [3.066, 2.214, 6.137], [1.094, 2.115, 14.791], [0.346, 6.641, 5.979], [4.797, 4.242, 19.528], [8.17, 4.195, 19.619], [1.527, 2.834, 17.811], [3.055, 0.616, 22.131], [6.554, 0.332, 20.011], [8.305, 9.708, 21.652], [4.792, 9.35, 19.533], [6.554, 7.303, 23.666], [10.158, 1.546, 18.162], [6.025, 2.686, 15.163], [4.07, 9.476, 11.761], [6.492, 1.623, 18.443], [10.055, 5.864, 22.142], [3.051, 4.489, 23.616], [8.308, 3.199, 23.239], [6.498, 8.349, 19.634], [4.806, 8.45, 23.236], [6.534, 5.529, 20.01], [1.306, 6.98, 21.85], [4.804, 1.734, 21.846], [4.805, 6.982, 21.848], [3.053, 9.74, 23.599], [10.029, 5.573, 20.005], [8.298, 9.438, 19.454], [6.805, 0.605, 13.645], [10.048, 8.328, 19.802], [10.07, 0.354, 19.957], [6.469, 2.982, 19.947], [10.053, 7.302, 23.665], [3.055, 5.863, 22.142], [4.931, 0.251, 17.983], [1.305, 4.137, 19.547], [9.852, 2.919, 16.562], [8.298, 5.496, 18.099], [6.554, 5.866, 22.139], [3.094, 1.574, 18.27], [10.059, 2.049, 23.659], [6.026, 8.932, 14.79], [8.305, 8.453, 23.237], [3.059, 5.584, 19.924], [8.31, 4.458, 21.659], [1.309, 1.733, 21.84], [1.3, 9.705, 21.652], [7.651, 3.153, 17.78], [6.557, 9.745, 23.608], [3.055, 8.252, 19.735], [4.81, 9.706, 21.653], [10.06, 4.492, 23.617], [1.282, 9.398, 19.522], [3.055, 2.046, 23.666], [1.286, 0.318, 18.046], [9.981, 3.048, 19.494], [4.8, 4.456, 21.66], [4.804, 3.199, 23.241], [7.011, 5.518, 15.58], [6.555, 4.492, 23.61], [2.964, 6.784, 18.202], [8.44, 4.377, 16.365], [10.018, 6.846, 18.306], [3.069, 3.044, 19.77], [8.304, 6.982, 21.848], [10.057, 0.614, 22.133], [6.555, 2.052, 23.662], [1.305, 8.449, 23.237], [6.555, 0.617, 22.134], [3.057, 7.3, 23.668], [10.054, 9.743, 23.607], [8.306, 1.733, 21.846], [3.099, 0.329, 19.925], [4.815, 5.551, 17.92], [1.308, 3.198, 23.238], [1.305, 4.454, 21.657], [1.268, 7.966, 17.958], [3.225, 3.274, 14.945], [8.539, 7.173, 11.38], [4.936, 4.532, 15.719], [4.797, 2.829, 17.91], [9.837, 6.01, 16.26], [4.448, 6.021, 14.266], [7.3, 8.812, 12.41], [3.185, 0.988, 16.147], [8.305, 0.545, 18.05], [4.485, 8.179, 17.658], [6.691, 6.819, 18.411], [1.243, 5.42, 18.05], [1.05, 4.058, 15.746], [8.645, 6.98, 14.543], [4.426, 9.563, 15.934], [6.052, 9.991, 11.338], [8.388, 8.045, 17.933], [4.0, 8.126, 10.238], [2.702, 5.864, 16.044]]}, "structure_after_r2SCAN": {"cell_angstrom": [10.5, 10.5, 29.0], "elements": "O O Si O O O O O O Si Si O Si Si Si O O O Si O O O Si O O O Si Si O O Si O O O Si O Si O O Si O O O O O Si O Si O Si Si O O Si Si Si O O O O O Si O O O O Si Si O O O O Hf Hf O Hf O O Hf O Hf O O Hf Hf O Hf O Hf O O O O O O Hf O O O O O Hf O Hf O O Hf Hf O O Hf O O O O O O O O O Hf O O O O Hf O O Hf Hf Hf O O Hf O Hf Hf O O O O O Hf O O O Mg Ce O O O O O O O Mg O Ce Ce Ce Mg O Mg O", "tags": "10000100011111010100010000011110100100011101110110011100100100010010101011121212111122212122221111112211112121212221212212112212111122222222112211111111111111111111", "positions_angstrom": [[5.378, 3.878, 10.308], [2.27, 1.735, 8.522], [4.449, 5.534, 6.324], [8.019, 7.15, 5.332], [8.524, 3.012, 6.556], [1.0, 4.594, 10.446], [5.318, 6.712, 5.583], [0.569, 9.319, 8.772], [6.514, 10.289, 7.822], [2.775, 0.824, 9.742], [0.739, 7.483, 12.39], [5.799, 8.605, 9.825], [8.5, 4.005, 12.707], [2.5, 9.987, 12.178], [6.81, 8.898, 8.639], [8.346, 8.906, 14.681], [5.598, 1.404, 5.959], [8.338, 9.016, 9.291], [6.651, 0.181, 6.224], [6.735, 7.722, 7.529], [9.37, 0.597, 7.975], [5.098, 2.559, 12.662], [8.494, 4.187, 7.669], [1.124, 5.967, 8.447], [9.398, 8.479, 7.023], [2.342, 7.92, 7.301], [1.857, 1.486, 6.934], [9.879, 4.459, 10.115], [3.86, 1.698, 10.482], [9.682, 7.36, 12.78], [6.392, 2.032, 13.508], [7.057, 4.287, 8.369], [3.236, 6.309, 10.102], [2.818, 5.676, 6.23], [5.484, 4.293, 8.714], [2.933, 0.47, 13.422], [4.62, 2.615, 6.457], [8.17, 0.663, 5.787], [8.886, 5.684, 7.253], [7.052, 9.344, 13.815], [1.491, 6.322, 13.307], [7.75, 5.476, 12.697], [1.88, 10.378, 6.702], [9.452, 3.662, 11.484], [9.126, 4.072, 14.24], [1.693, 5.986, 9.981], [4.791, 5.529, 7.92], [2.443, 1.408, 14.646], [1.376, 8.943, 12.704], [1.972, 9.331, 7.936], [1.638, 6.504, 6.981], [9.058, 5.826, 10.102], [7.662, 2.623, 12.774], [2.644, 6.468, 14.423], [9.27, 1.555, 6.652], [6.573, 7.714, 5.91], [0.964, 7.209, 10.828], [0.367, 1.914, 6.375], [4.869, 4.063, 5.724], [6.317, 1.205, 10.831], [4.868, 2.918, 8.058], [9.285, 6.987, 6.37], [3.149, 9.836, 8.927], [2.655, 8.003, 14.902], [9.59, 3.572, 8.697], [6.321, 9.27, 5.437], [5.248, 2.366, 10.981], [9.541, 9.507, 8.279], [1.814, 0.33, 10.952], [3.066, 2.214, 6.137], [0.882, 1.792, 14.619], [0.346, 6.641, 5.979], [4.473, 3.622, 19.248], [7.856, 3.568, 19.325], [1.191, 2.251, 17.566], [2.711, -0.055, 21.836], [6.215, -0.353, 19.732], [7.961, 9.037, 21.358], [4.479, 8.701, 19.249], [6.21, 6.632, 23.371], [9.813, 0.95, 17.882], [6.355, 2.776, 14.989], [3.878, 9.307, 11.668], [6.156, 1.022, 18.236], [9.711, 5.192, 21.848], [2.707, 3.818, 23.321], [7.964, 2.528, 22.944], [6.174, 7.682, 19.224], [4.462, 7.78, 22.942], [6.198, 4.891, 19.654], [0.962, 6.309, 21.555], [4.46, 1.063, 21.551], [4.461, 6.311, 21.553], [2.709, 9.069, 23.304], [9.73, 4.929, 19.722], [7.957, 8.811, 19.134], [6.5, 0.414, 13.77], [9.689, 7.708, 19.523], [9.732, -0.278, 19.645], [6.162, 2.339, 19.728], [9.709, 6.631, 23.37], [2.711, 5.192, 21.848], [4.606, -0.359, 17.727], [0.967, 3.517, 19.274], [9.514, 2.523, 16.392], [8.078, 4.854, 17.794], [6.21, 5.195, 21.845], [2.752, 0.996, 18.054], [9.715, 1.378, 23.364], [5.865, 8.56, 14.643], [7.961, 7.782, 22.942], [2.72, 4.949, 19.623], [7.966, 3.787, 21.365], [0.965, 1.062, 21.546], [0.956, 9.034, 21.357], [7.296, 2.536, 17.53], [6.213, 9.074, 23.314], [2.736, 7.62, 19.467], [4.466, 9.035, 21.358], [9.716, 3.821, 23.322], [0.943, 8.8, 19.235], [2.711, 1.375, 23.371], [0.944, -0.269, 17.761], [9.648, 2.405, 19.236], [4.457, 3.785, 21.365], [4.46, 2.528, 22.946], [6.646, 5.414, 15.685], [6.212, 3.821, 23.316], [2.633, 6.217, 17.941], [7.933, 3.745, 16.031], [9.704, 6.246, 18.054], [2.723, 2.421, 19.543], [7.96, 6.311, 21.553], [9.713, -0.057, 21.838], [6.211, 1.381, 23.367], [0.961, 7.778, 22.942], [6.211, -0.054, 21.839], [2.714, 6.629, 23.374], [9.71, 9.072, 23.313], [7.962, 1.062, 21.551], [2.752, -0.324, 19.642], [4.432, 4.936, 17.586], [0.964, 2.527, 22.944], [0.961, 3.783, 21.362], [0.938, 7.376, 17.709], [3.079, 2.909, 14.87], [8.278, 7.027, 11.364], [4.637, 4.401, 15.363], [4.483, 2.188, 17.727], [9.639, 5.66, 15.98], [4.1, 5.908, 13.975], [7.13, 8.736, 12.326], [2.916, 0.555, 15.957], [7.964, -0.053, 17.769], [4.118, 7.602, 17.331], [6.421, 6.164, 17.939], [0.924, 4.813, 17.737], [0.687, 3.682, 15.626], [8.408, 6.736, 14.594], [4.166, 9.112, 15.724], [5.858, 9.904, 11.301], [8.103, 7.456, 17.555], [3.966, 8.052, 10.122], [2.393, 5.534, 15.762]]}, "run_times": ["melt and quench of 2 cells with the learned potential PET-MAD, 64 runs (164 atoms): 2,116 to 5,305 s each on 4 vCPUs (AMD EPYC, Intel Xeon).", "r²SCAN relaxation, 128 runs (164 atoms): 418 to 20,547 s each on 16 vCPUs (AMD EPYC, Intel Xeon).", "HSE06 single point, 4 runs (164 atoms): 503 to 865 s each on 16 vCPUs (AMD EPYC, Intel Xeon)."]}